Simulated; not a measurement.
{"formula": "GeSe", "space_group": "Pnma", "property": "a dopant's or impurity's charge states, levels and formation energy", "of": {"defect": "La on Ge's site"}, "series": ["Guests on Ge's site in GeSe (Pnma)", "La on Ge's site in different crystals"], "results": {"r²SCAN+rVV10": {"method": {"name": "r²SCAN+rVV10 supercell at one k-point, searched from several starting structures in PBEsol, corrected for its size, and set against HSE06's band edges, with the energies of the states that are stable or nearly so from a larger supercell of 96 atoms at four k-points", "program": "VASP 6.6.1 for the supercells and the alignment of the band edges, and our DFT code for the host's permittivities, gap in HSE06 and competing phases, with our own scripts for the search, the relaxations and the size correction", "known_error": "As it's run here, 16 levels of single donors were 0.12 eV from measured ones on average, or 39% of their mean depth. It gave no value for 4 more, which may be the harder ones. The tests of the method as it's run here weren't blind: the calculation, and our rules for which values count, were refined after results on those cases had been seen, though nothing was fitted to them. With earlier builds and no larger supercell, a blind test missed our pass mark on 20 donors, whose depths were 0.15 eV from measured ones on average (75% of the mean depth). Formation energies were checked only for 8 interstitial 3d metals in Si, and were 0.43 eV (16%) from measured ones on average, and mostly too low.", "formation_energies": "They are VASP's, all raised by 0.01 eV, which is our DFT code's difference from it on single points at a charge of +1, each with its own elements. That is because VASP's PAW files here are lighter."}, "values": {"host_band_gap_in_HSE06_eV": 1.36, "stable_charges": [1, 0], "further_charges_may_be_stable": true, "transition_levels": [{"charges": "+1/0", "rests_on": "a hydrogen-like model with r²SCAN's band mass", "above_valence_band_eV": 1.35, "below_conduction_band_eV": 0.01, "kind": "shallow donor"}], "formation_energy_with_fermi_level_at_valence_band_top_eV": {"+1": 0.33, "0": 1.68}, "formation_energy_with_fermi_level_in_mid_gap_eV": 1.01, "growth_for_these_energies": {"favours_the_defect": "most", "chemical_potentials_from_elements_at_0_K_eV": {"La": -5.33, "Ge": 0.0}, "in_equilibrium_with": ["the phases into which the crystal would decompose, in its place", "elemental Ge", "solid GeSe₂ from the Materials Project", "solid LaGeSe₃ from Alexandria"]}}, "bader_charges": {"method": "Bader's partition of r²SCAN+rVV10's density in our DFT code, on VASP's structures and spins, in units of e. They are usually much smaller than formal charges.", "by_the_cell's_charge": {"+1": {"guest": 1.78, "atom_that_it_replaces": 0.69, "nearest_neighbours": [{"element": "Ge", "count": 2, "mean_charge": 0.59, "in_the_perfect_crystal": 0.69}, {"element": "Se", "count": 7, "mean_charge": -0.77, "in_the_perfect_crystal": -0.69}]}}}, "second_code": {"method": "Our DFT code repeated the stable states in r²SCAN+rVV10 as single points on VASP's structures and spins, with its own PAW files and its own energies of the elements. It then searched each for a lower electronic state, with the spin free and the atoms held. The structures, the band edges, any change in a larger supercell and any hydrogen-like estimate are taken from the first calculation, so those aren't checked.", "formation_energy_from_the_elements_in_mid_gap": {"VASP_eV": -4.32, "dft_eV": -4.32, "difference_as_percent": 0.1}, "search_by_charge": {"+1": "It found no state more than 0.05 eV lower."}}}, "HSE06": {"method": {"name": "HSE06 supercell at one k-point, with the atoms relaxed from where r²SCAN+rVV10 left them after a search in PBEsol, and corrected for its size, with r²SCAN+rVV10's changes of energy in a larger supercell of 96 atoms at four k-points", "program": "Our DFT code, after the semilocal runs in VASP 6.6.1, with our own scripts for the search, the relaxations and the size correction", "known_error": "As it's run here, 19 levels of single donors were 0.10 eV from measured ones on average, or 32% of their mean depth. It gave no value for 1 more, which may be the harder ones. The tests of the method as it's run here weren't blind: the calculation, and our rules for which values count, were refined after results on those cases had been seen, though nothing was fitted to them. With an earlier build of VASP, no larger supercell and the atoms held, a blind test missed our pass mark on 20 donors, whose depths were 0.13 eV from measured ones on average (59% of the mean depth)."}, "values": {"host_band_gap_eV": 1.37, "stable_charges": [1, 0], "further_charges_may_be_stable": true, "transition_levels": [{"charges": "+1/0", "rests_on": "a hydrogen-like model with r²SCAN's band mass", "above_valence_band_eV": 1.36, "below_conduction_band_eV": 0.01, "kind": "shallow donor"}]}}, "DD-RSH-CAM": {"method": {"name": "DD-RSH-CAM supercell at one k-point, with the atoms relaxed from where r²SCAN+rVV10 left them after a search in PBEsol, and corrected for its size, with r²SCAN+rVV10's changes of energy in a larger supercell of 96 atoms at four k-points", "program": "Our DFT code, after the semilocal runs in VASP 6.6.1, with our own scripts for the search, the relaxations and the size correction", "known_error": "As it's run here, 20 levels of single donors were 0.15 eV from measured ones on average, or 50% of their mean depth, and mostly too deep. The tests of the method as it's run here weren't blind: the calculation, and our rules for which values count, were refined after results on those cases had been seen, though nothing was fitted to them. With an earlier build of VASP, no larger supercell and the atoms held, a blind test missed our pass mark on 17 donors, whose depths were 0.19 eV from measured ones on average (79% of the mean depth)."}, "values": {"host_band_gap_eV": 1.31, "stable_charges": [1, 0], "further_charges_may_be_stable": true, "transition_levels": [{"charges": "+1/0", "rests_on": "a hydrogen-like model with r²SCAN's band mass", "above_valence_band_eV": 1.3, "below_conduction_band_eV": 0.01, "kind": "shallow donor"}]}}}, "formation_energy_from_the_elements_in_mid_gap": {"about": "The guest comes from its element at 0 K, and any atom that it replaces returns to its own, so no compound limits their chemical potentials. The Fermi level is in the middle of HSE06's gap, and each method has its own lowest charge there. The elements have r²SCAN's structures and magnetic orders in each method, but for weak moments and moves worth under 0.05 eV, and any change that r²SCAN found in a larger supercell is added in each. Unless it's noted otherwise, the r²SCAN and rev-vdW-DF2 values are VASP's, shifted by our DFT code's difference from it on single points in r²SCAN. The HSE06 value comes from the same code and supercells as its levels, with no dispersion forces. The rev-vdW-DF2 value comes from single points in VASP on r²SCAN's structures and spins, at each charge within 0.5 eV of the lowest in r²SCAN. HSE06's and rev-vdW-DF2's formation energies haven't been checked against measurements. HSE06's value rests on elemental La, and a hybrid is poorly suited to a metal with partly filled d bands.", "r²SCAN+rVV10": {"program": "VASP, shifted towards our DFT code", "charge": 1, "energy_eV": -4.32}, "HSE06": {"program": "our DFT code", "charge": 1, "energy_eV": -4.23, "by_charge_with_fermi_level_at_valence_band_top_eV": {"+1": -4.91}}, "rev-vdW-DF2": {"program": "VASP, shifted towards our DFT code", "charge": 1, "energy_eV": -3.68}, "agreement": {"on_the_sign": "they agree", "spread_eV": 0.64, "spread_as_percent_of_the_mean_size": 16}}, "explaining_quantities": {"about": "These are for the first supercell, and the charges that came out stable, except those whose energy is only an estimate. Each functional relaxes from the last one's structure, and stops once it's predicted to gain under 8 meV more (16 in r²SCAN, after its first step), so distances may be a few hundredths of an Å off its own minimum, or still the last one's. One k-point can split bonds that should be equal, by as much as 6% for a soft centre in a narrow gap, and so a splitting of that size doesn't show a real distortion. A guest's move off its site may be false too. Orbitals are Kohn–Sham ones at the supercell's one k-point, which misses the band edges, and count from that functional's own valence-band top with no correction for the cell's charge, so they aren't transition levels. The nearest atoms needn't all be bonded.", "host_band_edges_on_r²SCAN+rVV10's_structure_with_the_mean_potentials_aligned": {"r²SCAN+rVV10": {"valence_band_top_eV": 0.0, "conduction_band_bottom_eV": 1.02}, "HSE06": {"valence_band_top_eV": -0.15, "conduction_band_bottom_eV": 1.21}}, "host_static_permittivity_in_r²SCAN_principal_values": [16.9, 17.6, 22.3], "r²SCAN+rVV10": {"moments_and_shares": "within VASP's atomic spheres", "nearest_atoms_of_the_replaced_atom_Å": {"Se": [2.54, 2.55, 2.56]}, "by_charge": {"+1": {"nearest_atoms_Å": {"Se": [3.01, 3.04, 3.16, 3.17, 3.27, 3.36], "Ge": [3.18, 3.18]}, "guest_off_its_site_Å": 0.64, "largest_move_of_a_host_atom_Å": 0.23, "the_cell's_moment_μB": 0, "highest_filled_orbital": {"eV": -0.19, "percent_on_the_guest": 1}, "lowest_empty_orbital": {"eV": 1.38, "percent_on_the_guest": 4}}}}, "HSE06": {"moments_and_shares": "Hirshfeld's and Voronoi's, in our DFT code", "nearest_atoms_of_the_replaced_atom_Å": {"Se": [2.53, 2.55, 2.56]}, "by_charge": {"+1": {"nearest_atoms_Å": {"Se": [3.01, 3.04, 3.15, 3.15, 3.28, 3.39], "Ge": [3.19, 3.19]}, "guest_off_its_site_Å": 0.63, "largest_move_of_a_host_atom_Å": 0.21, "the_cell's_moment_μB": 0, "highest_filled_orbital": {"eV": -0.21, "percent_on_the_guest": 1}, "lowest_empty_orbital": {"eV": 1.74, "percent_on_the_guest": 2}}}}, "DD-RSH-CAM": {"moments_and_shares": "Hirshfeld's and Voronoi's, in our DFT code", "nearest_atoms_of_the_replaced_atom_Å": {"Se": [2.54, 2.56, 2.56]}, "by_charge": {"+1": {"nearest_atoms_Å": {"Se": [3.02, 3.04, 3.15, 3.16, 3.27, 3.39], "Ge": [3.19, 3.19]}, "guest_off_its_site_Å": 0.62, "largest_move_of_a_host_atom_Å": 0.22, "the_cell's_moment_μB": 0, "highest_filled_orbital": {"eV": -0.19, "percent_on_the_guest": 1}, "lowest_empty_orbital": {"eV": 1.68, "percent_on_the_guest": 2}}}}}, "structure": {"host": {"relaxed_in": "r²SCAN+rVV10", "relaxed_by": "our DFT code", "cell": {"a": 10.967, "b": 3.797, "c": 4.549}, "sites": [["Ge", "4c", 0.1245, 0.25, 0.1161], ["Se", "4c", 0.3517, 0.25, 0.9891]], "starting_structure": "a measured one from the Crystallography Open Database"}, "defect_in_r²SCAN+rVV10": {"supercell_vectors_Å": [[0.0, -3.797, -9.098], [0.0, -11.391, 0.0], [-10.967, 0.0, -4.549]], "the_16_nearest_atoms_from_the_guest_by_charge_Å": {"+1": [["Se", 2.98, 0.02, -0.13], ["Se", 0.76, 2.0, 2.12], ["Se", 0.7, -1.95, 2.22], ["Se", 0.87, -1.86, -2.4], ["Se", 0.76, 1.93, -2.4], ["Ge", -2.4, 1.99, -0.58], ["Ge", -2.38, -2.03, -0.59], ["Se", -2.43, -0.01, 2.19], ["Se", -2.53, -0.03, -2.22], ["Ge", 0.47, -3.83, 0.52], ["Ge", 0.52, 3.87, 0.47], ["Ge", 0.5, 0.02, -4.12], ["Ge", 3.27, 1.91, -1.79], ["Ge", 3.37, -1.86, -1.76], ["Ge", 3.21, -1.84, 2.73], ["Ge", 3.2, 1.97, 2.72]]}}}, "notes": {"on all the methods": ["Charges from +1 to −1 were calculated, in a supercell of 48 atoms whose images lie 9.9 Å apart. There, at one mean-value k-point, away from Γ, VASP relaxed 15 defect structures with PBEsol, and then, with r²SCAN+rVV10, the best at each charge that the defect held. A relaxation stops, often at its first step in the second functional, once it is predicted to gain under 4 meV more in the first or 8 meV in the second (16 after its first step), and that gain is counted. One that runs out of steps may have up to 50 meV left. The size correction (after Kumagai and Oba) uses a static permittivity of 17 to 22 by axis. Of the structures in PBEsol, 4 began from random distortions, at a charge of +1. Where PBEsol left other forms near the best there, the lowest few were relaxed in r²SCAN+rVV10 too. That stage found no clearly lower state that is counted.", "Only the nearest neighbours are listed, so longer bonds may be left out.", "Every value leaves out spin–orbit coupling, which in r²SCAN+rVV10 narrows the host's gap by 0.02 eV (2%).", "The host was relaxed with its symmetry kept. On a coarser k-mesh that both codes took, VASP's gap with the supercell's PAW files differs from our DFT code's in HSE06 by −0.004 eV (−0.3%), and in DD-RSH-CAM by +0.037 eV (+2.8%).", "DD-RSH-CAM's share of exact exchange comes from the electronic permittivity in r²SCAN, and wasn't made self-consistent. Fitted to the screening in the random-phase approximation on r²SCAN's bands, its inverse range is 1.23 Å⁻¹.", "The search can still miss a lower structure. In 91 settled defects of a random sample, twelve further random starting structures at each charge that they held lowered the least energy at some Fermi level by over 0.1 eV in 11, in r²SCAN's first supercell. The median of those falls was 0.4 eV (17% of the gap), and the largest 1.9 eV. Counting unstable charges too, 27 of 424 states fell by over 0.1 eV. This record's values include no such further random structures.", "To scale any error here, 0.1 eV is 7.4% of this crystal's gap in HSE06. The tests and other runs of ours that the methods' notes cite mostly used earlier builds of the programs."], "on r²SCAN+rVV10": ["Aligned by the mean electrostatic potential, HSE06's valence-band top lies 0.15 eV below r²SCAN+rVV10's, and its conduction-band bottom 0.19 eV above r²SCAN+rVV10's, whose gap is 1.02 eV with the supercell's settings. Unless it is said below, a deep level stays put while those edges move, so its depth changes by that edge's shift.", "With r²SCAN+rVV10, VASP also relaxed the states that are stable or nearly so in a larger supercell, of 96 atoms whose images lie 14.2 Å apart, and corrected them likewise. That changed their energies by +0.17 eV at +1. In that cell they and the perfect crystal were last relaxed with four k-points in place of one, which by itself changed their energies by up to 0.03 eV. The results include those changes, while the structures are the first cell's. Any other charge takes the change of the nearest one that was repeated. Counting from the valence-band top, the first cell alone gave (+1/0) shallow, about 0.01 eV from the conduction-band bottom by a hydrogen-like model. A still larger cell might move the formation energy by up to as much again, either way.", "The level (+1/0) is shallow: no deeper state of its electron was found by a search that began in PBEsol, and a hydrogen-like model with a calculated band mass of 0.26 free-electron masses binds it by roughly 0.01 eV.", "These energies put the crystal 12 meV per atom above its competing phases of other formulas, which is within the functional's error, so it is taken as level with them, which narrows the chemical potentials' range or fixes them.", "Where La has a partly filled d or f shell, its levels are less sure, since r²SCAN misplaces such a shell. At a charge of −1 the extra electrons spread widely from each of the search's usual starting structures that settled in PBEsol, whose conduction band lies too low. So four distorted starting structures were relaxed again at a k-point where that band lies 0.34 eV higher. None gave a settled structure with those electrons localised in the gap. A DX centre isn't ruled out.", "The supercell's shape and volume were held, and the strain around this La reaches its images, so the formation energies may be too high or too low.", "The chemical potentials rest on energies at 0 K in r²SCAN+rVV10, by our DFT code, of the elements, the host and any competing phases, each relaxed within its symmetry and searched for lower magnetic states in small cells. Those phases were picked from lists of known and predicted crystals by earlier calculations and learned potentials' estimates, so one may have been missed. Unmeasured cells that seem to be only the host with a little of the guest weren't counted.", "The potentials depend on a compound of which our lists have no measured structure. If it isn't really so stable, the defect would usually cost less."], "on HSE06": ["Our DFT code then relaxed the perfect cell and two of the defect's structures in HSE06, on the same lattice but without dispersion forces. The perfect cell's atoms moved by up to 0.01 Å, which gained 0.01 eV, and the defect's structures were given the same moves beforehand. The valence-band top and the gap of 1.37 eV are HSE06's by our DFT code for the crystal's own cell, whose atoms were relaxed likewise, but on a k-mesh and with its symmetry kept. That widened the gap by 0.01 eV.", "At each structure's end our DFT code searched for a lower electronic state, with the net spin free. The atoms were held in that search, so it can miss a state that is lower only once they have moved. For the states that count it found none more than 0.03 eV lower.", "With r²SCAN+rVV10, VASP also relaxed the states that are stable or nearly so in a larger supercell, of 96 atoms whose images lie 14.2 Å apart, and corrected them likewise. That changed their energies by +0.17 eV at +1. In that cell they and the perfect crystal were last relaxed with four k-points in place of one, which by itself changed their energies by up to 0.03 eV. HSE06 wasn't run in that cell, and its energies at those charges are given the same changes. Any other charge takes the change of the nearest one that was repeated.", "As the Fermi level rises through the gap, the defect's charge goes from +1 to 0. (+1/0) is shallow: no deeper state of its electron was found, and a hydrogen-like model with a calculated band mass of 0.26 free-electron masses binds it by roughly 0.01 eV. No negative state was found to be stable in the gap.", "Counting from the valence-band top, the study from r²SCAN+rVV10's energies, in HSE06's gap of 1.36 eV on r²SCAN's structure, has (+1/0) shallow, about 0.01 eV from the conduction-band bottom by a hydrogen-like model.", "In HSE06 some of the charge is in a band at a charge of 0, so that state is left out.", "The defect's own relaxation in HSE06 gained 0.01 eV at +1.", "Where La has a partly filled d or f shell, its levels are less sure, since its starting structures and spins come from semilocal functionals, and a hybrid too can misplace such a shell. At a charge of −1 the extra electrons spread widely from each of the search's usual starting structures that settled in PBEsol, whose conduction band lies too low. So four distorted starting structures were relaxed again at a k-point where that band lies 0.34 eV higher. None gave a settled structure with those electrons localised in the gap. A DX centre isn't ruled out.", "These further numbers aren't settled. A state at a charge of 0 isn't counted, since some of the charge is in a band. If it is counted, then by HSE06's own states, at +1 and 0, (+1/0) lies 0.14 eV inside the conduction band. The energy of so spread an electron depends on the cell. At its one k-point, the perfect crystal's lowest empty level lies 0.37 eV above the conduction-band bottom, and the electron gains up to 0.12 eV by exchange with itself.", "A shallow level's depth isn't the hybrid's own, since the model takes the mass and permittivity that the study in r²SCAN used."], "on DD-RSH-CAM": ["Our DFT code then relaxed the perfect cell and two of the defect's structures in DD-RSH-CAM, on the same lattice but without dispersion forces. The perfect cell's atoms moved by up to 0.01 Å, which gained 0.00 eV, and the defect's structures were given the same moves beforehand. The valence-band top and the gap of 1.31 eV are DD-RSH-CAM's by our DFT code for the crystal's own cell, whose atoms were relaxed likewise, but on a k-mesh and with its symmetry kept. That hardly changed the gap. DD-RSH-CAM's share of exact exchange falls from 100% at short range to 8% at long range, which is the inverse of the crystal's electronic permittivity, and is half way between at 0.4 Å.", "At each structure's end our DFT code searched for a lower electronic state, with the net spin free. The atoms were held in that search, so it can miss a state that is lower only once they have moved. For the states that count it found none more than 0.03 eV lower.", "With r²SCAN+rVV10, VASP also relaxed the states that are stable or nearly so in a larger supercell, of 96 atoms whose images lie 14.2 Å apart, and corrected them likewise. That changed their energies by +0.17 eV at +1. In that cell they and the perfect crystal were last relaxed with four k-points in place of one, which by itself changed their energies by up to 0.03 eV. DD-RSH-CAM wasn't run in that cell, and its energies at those charges are given the same changes. Any other charge takes the change of the nearest one that was repeated.", "As the Fermi level rises through the gap, the defect's charge goes from +1 to 0. (+1/0) is shallow: no deeper state of its electron was found, and a hydrogen-like model with a calculated band mass of 0.26 free-electron masses binds it by roughly 0.01 eV. No negative state was found to be stable in the gap.", "Counting from the valence-band top, the study from r²SCAN+rVV10's energies, in HSE06's gap of 1.4 eV, has (+1/0) shallow, about 0.01 eV from the conduction-band bottom by a hydrogen-like model.", "In DD-RSH-CAM some of the charge is in a band at a charge of 0, so that state is left out.", "The defect's own relaxation in DD-RSH-CAM gained 0.01 eV at +1.", "Where La has a partly filled d or f shell, its levels are less sure, since its starting structures and spins come from semilocal functionals, and a hybrid too can misplace such a shell. At a charge of −1 the extra electrons spread widely from each of the search's usual starting structures that settled in PBEsol, whose conduction band lies too low. So four distorted starting structures were relaxed again at a k-point where that band lies 0.34 eV higher. None gave a settled structure with those electrons localised in the gap. A DX centre isn't ruled out.", "These further numbers aren't settled. A state at a charge of 0 isn't counted, since some of the charge is in a band. If it is counted, then by DD-RSH-CAM's own states, at +1 and 0, (+1/0) lies 0.11 eV inside the conduction band. The energy of so spread an electron depends on the cell. At its one k-point, the perfect crystal's lowest empty level lies 0.37 eV above the conduction-band bottom, and the electron gains up to 0.14 eV by exchange with itself.", "A shallow level's depth isn't the hybrid's own, since the model takes the mass and permittivity that the study in r²SCAN used."]}, "run_times": ["HSE06 single point, with a search for lower states, in our DFT code (48 atoms): 141 s on 8 vCPUs (AMD EPYC).", "HSE06 relaxation, with a search for lower states, in our DFT code, 3 runs (48 atoms): 84 to 857 s each on 8 vCPUs (AMD EPYC, Intel Xeon).", "HSE06 band edges of the host in our DFT code (8 atoms): 8 s on 16 vCPUs (AMD EPYC).", "HSE06 relaxation of the host's own cell in our DFT code (8 atoms): 38 s on 8 vCPUs (Intel Xeon).", "HSE06 band edges of the host in our DFT code (8 atoms): 20 s on 8 vCPUs (AMD EPYC).", "DD-RSH-CAM single point, with a search for lower states, in our DFT code (48 atoms): 209 s on 8 vCPUs (AMD EPYC).", "DD-RSH-CAM relaxation, with a search for lower states, in our DFT code, 3 runs (48 atoms): 121 to 1,025 s each on 8 vCPUs (AMD EPYC, Intel Xeon).", "DD-RSH-CAM band edges of the host in our DFT code (8 atoms): 10 s on 16 vCPUs (AMD EPYC).", "DD-RSH-CAM relaxation of the host's own cell in our DFT code (8 atoms): 96 s on 8 vCPUs (Intel Xeon).", "DD-RSH-CAM band edges of the host in our DFT code (8 atoms): 53 s on 8 vCPUs (Intel Xeon).", "HSE06 single point of a reference in our DFT code, 2 runs (2 to 4 atoms): 16 to 62 s each on 8 vCPUs (AMD EPYC).", "r²SCAN+rVV10 single point, with a search for lower states, in our DFT code, 2 runs (48 atoms): 32 to 36 s each on 8 vCPUs (AMD EPYC).", "r²SCAN+rVV10 single point of a reference in our DFT code, 2 runs (2 to 4 atoms): 3 to 6 s each on 8 vCPUs (AMD EPYC)."]}